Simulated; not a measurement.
{"formula": "PdGeS3", "space_group": "C2/m", "property": "point defect", "of": {"defect": "Pd on Ge's site"}, "method": {"name": "HSE06 supercell at one k-point, with the atoms held where r²SCAN+rVV10 left them after a search in PBEsol, and corrected for its size", "program": "VASP 6.6.1, with our DFT code for the band gap and the permittivities, our DFT code for the search for higher spins, and pydefect 0.10.1 for the correction", "known_error": "This sort of defect wasn't checked systematically, but donors' levels deeper than 0.1 eV were 0.3 eV from measured ones on average, and anion vacancies' 0.5 eV."}, "notes": ["Charges from +2 to −4 were calculated, in a supercell of 50 atoms whose images lie 9.9 Å apart. There, at one mean-value k-point, away from Γ, VASP relaxed 22 defect structures with PBEsol, and then, with r²SCAN+rVV10, the best at each charge that the defect held. A relaxation stops, often at its first step in the second functional, once it is predicted to gain under 4 meV more in the first or 8 meV in the second, and that gain is counted. One that runs out of steps may have up to 50 meV left. The size correction (after Kumagai and Oba) uses a static permittivity of 5.9 to 11.2 by axis.", "Only the nearest neighbours are listed, so longer bonds may be left out.", "The remaining notes are on the crystal's structure and ground state.", "The gap in r²SCAN+rVV10 is typically 20 to 30% too narrow, by our tests."], "caution": "Some of these results are doubtful; see the notes after them.", "structure": {"cell": {"a": 14.185, "b": 3.462, "c": 9.102, "beta": 106.76}, "sites": [["Pd", "4i", 0.1137, 0, 0.4724], ["Ge", "4i", 0.4145, 0, 0.1917], ["S", "4i", 0.1289, 0, 0.9679], ["S", "4i", 0.3227, 0, 0.3543], ["S", "4i", 0.4221, 0, 0.7073]], "relaxed_in": "r²SCAN+rVV10", "starting_structure": "a calculated one from the Materials Project"}, "values": {"host_band_gap_eV": 2.23, "stable_charges": null, "transition_levels": [{"charges": "+1/0", "above_valence_band_eV": null, "below_conduction_band_eV": null}, {"charges": "0/-1", "above_valence_band_eV": 0.96, "below_conduction_band_eV": 1.26}, {"charges": "-1/-2", "above_valence_band_eV": 1.94, "below_conduction_band_eV": 0.29}]}, "ground_state": {"method": "r²SCAN+rVV10", "program": "our DFT code", "energy_above_hull_meV_per_atom": 0, "magnetic_order": "none"}, "notes_on_the_results": {"notes": ["VASP then ran HSE06 on five of the defect's structures and on the perfect cell, with the atoms held. Those are the states that were stable in r²SCAN or might become so, and the hybrid hasn't tested any other charge. The valence-band top is the perfect cell's highest level, moved by r²SCAN's step from its k-point to the true top, and the gap of 2.2 eV is HSE06's by our DFT code.", "The level (0/−1) lies 0.96 eV above the valence-band top and 1.26 eV below the conduction-band bottom. (−1/−2) lies 1.94 eV above the valence-band top and 0.29 eV below the conduction-band bottom.", "At a charge of −2, it has 4 S at 2.22 to 2.42 Å, where Ge had 4 S at 2.23 Å. At a charge of −1, with one unpaired electron and 75% of the atoms' spin on one Pd and one S, it has 4 S at 2.23 to 2.40 Å, where Ge had 4 S at 2.23 Å, and lies 0.3 Å off the site. At a charge of 0, it has 4 S at 2.23 to 2.34 Å, where Ge had 4 S at 2.23 Å, and lies 0.3 Å off the site. At a charge of +1, with one unpaired electron and 73% of the atoms' spin on one Pd and two S, it has 4 S at 2.26 to 2.34 Å, where Ge had 4 S at 2.23 Å, and lies 0.4 Å off the site.", "Where a closed shell's last filled and first empty orbitals lay close in energy and were at least partly localised, our DFT code relaxed it in r²SCAN+rVV10 both without spin and as a triplet. For the charge of +2, where they lay 0.25 eV apart, the triplet puts a hole into the valence band, and so isn't counted as a state of the defect; its total energy is 0.11 eV higher than the closed shell's. With the true, wider gap the defect might hold such a triplet, so the spin at +2 is unsure in r²SCAN+rVV10. For the charge of 0, where they lay 0.61 eV apart, the triplet lies 0.10 eV higher than the closed shell. So the spin at 0 is unsure in r²SCAN+rVV10. For the charge of −2, where they lay 0.81 eV apart, the triplet lies 0.22 eV higher than the closed shell. Our DFT code then ran HSE06 on both spins, each held at its own structure in r²SCAN+rVV10. In HSE06 the triplet at +2 puts a carrier into a band. At the closed shell's structure instead, the triplet puts a carrier into a band. In HSE06 the triplet at 0 is 0.14 eV higher than the closed shell. That is too near for HSE06 to settle the spin. In HSE06 the triplet at −2 is 0.11 eV higher than the closed shell. That is too near for HSE06 to settle the spin. No state with opposed spins and no net moment was sought.", "Where Pd has a partly filled d or f shell, its levels are less sure, since its structures and spins are r²SCAN's, and a hybrid too can misplace such a shell. That near the conduction-band bottom, and at so high a charge, (−1/−2) may not lie in the gap at all, given the error of the correction for the cell's size.", "With two or more holes, this defect may have a lower structure than the search found, since the atoms around it can then bond or move in more ways than were tried. So the values that this is likeliest to change aren't given, and the others are for the structures that were found."]}, "run_times": {"this_property": ["Our DFT code, r²SCAN single point, 2 runs (10 atoms): 12 s (60 k-points) and 22 s (225 k-points) on 4 vCPUs (AMD EPYC).", "Our DFT code, r²SCAN single point with band energies (10 atoms, 60 k-points, bands at 104 k-points): 7 s on 16 vCPUs (AMD EPYC).", "Our DFT code, r²SCAN single point with band energies, 3 runs (10 atoms): from 9 s (96 k-points, bands at 4 k-points) to 12 s (60 k-points, bands at 52 k-points) on 4 vCPUs (AMD EPYC), summing to 33 s.", "Our DFT code, HSE06 single point with band energies (10 atoms, 81 k-points, bands at 5 k-points): 1.8 min on 16 vCPUs (AMD EPYC).", "Our DFT code, r²SCAN DFPT Γ-point phonons, permittivity and Born charges with their ground state (10 atoms, 81 k-points, 192-point k-mesh for the density and further k-points of its own for the field's response): 65 s on 16 vCPUs (AMD EPYC).", "pydefect, finite-size charge corrections, 33 runs: 2 to 4 s each on 4 vCPUs, summing to 97 s.", "Our DFT code, r²SCAN+rVV10 relaxation of a supercell's atoms, to compare its spins, 6 runs (50 atoms, 1 k-point): from 95 s (3 steps) to 7.7 min (spin-polarised, 6 steps) on 4 vCPUs (Intel Xeon), summing to 26 min.", "Our DFT code, HSE06 single point of a supercell, to compare its spins, 7 runs (50 atoms, 1 k-point): from 62 s to 5.8 min (spin-polarised) on 4 vCPUs (Intel Xeon), summing to 25 min.", "Its runs, timed or not, include those on the perfect crystal, and the semilocal search for the defect's structures."]}}